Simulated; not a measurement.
{"formula": "MgMo2O2(PO4)2", "space_group": "P1", "property": "effective masses", "method": {"name": "r²SCAN+U without spin–orbit coupling or phonons, as the bare bands' conductivity masses, averaged over each edge's carriers at 300 K", "program": "The DFT code and BoltzTraP2 26.3.1", "known_error": "We have no test on magnets, whose masses depend strongly on the functional and the U."}, "notes": ["A carrier's mass is the harmonic mean over directions.", "The distance to the next band is the least at one k-point, among the states within 0.1 eV of the edge.", "The moments are held in their order, which a real crystal may have lost at 300 K. Another order, even of nearly the same energy, can halve or double a heavy mass.", "Values are capped at 50 mₑ. A heavier mass is only rough, and the interpolation's noise can make it far too light.", "These masses can depend strongly on the U, and with the same U two codes differed by a quarter in one of our tests. Real carriers in such a crystal may hop as small polarons, which are left out.", "The remaining notes are on the crystal's structure and ground state.", "The gap in r²SCAN+U may be too narrow, but a U on Mo or W can also open a gap in a crystal that is really a metal.", "r²SCAN+U can choose the wrong magnetic order, or give one to a crystal that really has none."], "values": {"electron_mass_mₑ": 1.6, "electron_masses_by_direction_mₑ": {"along [011]": 0.54, "at 7° from [110]": "over 50", "at 27° from [1−11]": "over 50"}, "electron_density_of_states_mass_mₑ": 7.3, "effective_density_of_conduction_states_at_300_K_per_cm3": 4.9e+20, "distance_to_the_next_conduction_band_of_its_spin_eV": 0.15, "hole_mass_mₑ": 2.1, "hole_masses_by_direction_mₑ": {"along [011]": 0.7, "at 26° from [1−11]": 38, "at 5° from [110]": "over 50"}, "hole_density_of_states_mass_mₑ": 7.5, "effective_density_of_valence_states_at_300_K_per_cm3": 5.1e+20, "distance_to_the_next_valence_band_of_its_spin_eV": 0.09}, "structure": {"cell": {"a": 5.269, "b": 5.411, "c": 7.33, "alpha": 108.52, "beta": 108.82, "gamma": 93.04}, "sites": [["Mg", "1a", 0, 0, 0], ["Mo", "1a", 0.6827, 0.4416, 0.0723], ["Mo", "1a", 0.6819, 0.9488, 0.5586], ["P", "1a", 0.078, 0.5503, 0.7944], ["P", "1a", 0.3093, 0.3347, 0.3523], ["O", "1a", 0.0191, 0.7889, 0.7213], ["O", "1a", 0.3727, 0.1203, 0.4485], ["O", "1a", 0.3824, 0.5639, 0.8768], ["O", "1a", 0.3886, 0.2548, 0.1557], ["O", "1a", 0.4246, 0.6121, 0.5029], ["O", "1a", 0.6775, 0.0972, 0.833], ["O", "1a", 0.7229, 0.7728, 0.3213], ["O", "1a", 0.9299, 0.2885, 0.626], ["O", "1a", 0.9745, 0.6207, 0.9815], ["O", "1a", 0.9935, 0.2834, 0.2533]], "relaxed_in": "r²SCAN+U (U = 2.7 eV on Mo)", "starting_structure": "a calculated one from the Materials Project"}, "ground_state": {"method": "r²SCAN+U", "program": "dft", "energy_above_hull_meV_per_atom": 106, "magnetic_order": "antiferromagnetic"}, "notes_on_the_results": {"notes": ["Electrons: 0.54 mₑ along [011], 110 at 7° from [110] and 420 at 27° from [1−11], with a harmonic mean of 1.62. Their density-of-states mass, with all bands and valleys, is 7.28 mₑ. At the edge's own wavevector, the next band of its spin lies 0.19 eV higher. Among the states within 0.1 eV of the edge, that vertical distance falls to about 0.15 eV.", "Holes: 0.70 mₑ along [011], 38.1 at 26° from [1−11] and 490 at 5° from [110], with a harmonic mean of 2.06. Their density-of-states mass, with all bands and valleys, is 7.48 mₑ. At the edge's own wavevector, the next band of its spin lies 0.10 eV lower. Among the states within 0.1 eV of the edge, that vertical distance falls to about 0.09 eV.", "The magnetic cell is twice as large as the crystal's primitive cell. That folds the bands, so the next band can be the same one, brought from another wavevector.", "The remaining notes are on the crystal's structure and ground state.", "Another structure of this formula, one from the Materials Project in space group P-1, lies 69 meV per atom below the crystal."]}, "run_times": {"this_property": ["r²SCAN+U single point with band energies, 5 runs (30 atoms, 144 k-points, spin-polarised): from 71 s (bands at 92 k-points) to 6.2 min (bands at 294 k-points) on 16 vCPUs, summing to 16 min.", "BoltzTraP2, band interpolation and Boltzmann transport (30 atoms, 10 bands, 630 irreducible k-points): 8 s on 4 vCPUs (Intel Xeon).", "Together these used 4.3 vCPU-hours."]}}